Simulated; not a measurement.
{"formula": "MnTi5Se10", "space_group": "P-1", "property": "magnetic moments under pressure", "method": {"name": "r²SCAN, from cells of slightly less and more volume with the shape and atoms relaxed, at 0 K", "program": "dft", "known_error": "In our tests of r²SCAN on three strongly magnetic metals, the net moment's fall with pressure was within 12% of the measured one in two of them, but three times too small in YFe₂, and in 29 crystals whose d ln m/d ln V was 1 or more, another meta-GGA found no magnetic order in half, and typically differed by a factor of two in the rest."}, "notes": ["The remaining notes are on the crystal's structure and ground state.", "Without a U, r²SCAN can turn an insulating sulfide or selenide with moments into a metal, as r²SCAN did GaV₄S₈ in our tests, though most such metals had no gap in HSE06 either.", "r²SCAN can give a metal moments that are too large, or that the real one lacks, and can choose the wrong order."], "values": {"log_moment_slope_with_log_volume": 1.02, "hydrostatic_bulk_modulus_GPa": 40.2}, "structure": {"cell": {"a": 6.216, "b": 7.227, "c": 8.784, "alpha": 108.16, "beta": 110.38, "gamma": 90.35}, "sites": [["Mn", "1a", 0, 0, 0], ["Ti", "1e", 0.5, 0.5, 0], ["Ti", "2i", 0.091, 0.6989, 0.2025], ["Ti", "2i", 0.3122, 0.1019, 0.5994], ["Se", "2i", 0.0167, 0.9512, 0.6938], ["Se", "2i", 0.1906, 0.4438, 0.7026], ["Se", "2i", 0.2173, 0.3555, 0.1025], ["Se", "2i", 0.3855, 0.8449, 0.1013], ["Se", "2i", 0.412, 0.7539, 0.4977]], "relaxed_in": "r²SCAN", "starting_structure": "a guess, made by putting other elements into another crystal's structure, and relaxing or resizing it with learned potentials"}, "ground_state": {"method": "r²SCAN", "program": "dft", "energy_above_hull_meV_per_atom": 3, "magnetic_order": "antiferromagnetic"}, "notes_on_the_results": {"notes": ["With 2% less and more volume (steps of 0.02 in ln V), and the shape and atoms relaxed, in the same magnetic order, the pressure changes by +0.85 and −0.76 GPa, which is a bulk modulus of 40.2 GPa. Each 1% of volume changes a by 0.20%, b by 0.51% and c by 0.39%, and the angles too.", "The integral of the spin density's size, which is 0.37 μB per atom, changes by −2.06% when squeezed and by +2.02% when stretched, so d ln m/d ln V is 1.02."]}, "run_times": {"this_property": ["r²SCAN relaxation in a fixed cell, 11 runs (32 atoms, 144 k-points, spin-polarised): from 2.8 min (4 steps) to 9.7 min (5 steps) on 16 vCPUs (Intel Xeon), summing to 54 min."]}}